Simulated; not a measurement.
{"series": "C at the asymmetric 35.4° boundary (1 -4 1)/(-11 -4 5) (Σ27) of Cu (fcc)", "what_changes": "the coverage", "about": "These values are gathered from the members' own records, and the series may have further members that aren't given here. A pair of members is compared in the methods that have both. The methods disagree on it if two put it in opposite orders, each by more than any stated margin, and it's otherwise too close to tell if one is within that margin. Signs are counted likewise. A percentage is null where the mean size is within the margin. Agreement between methods doesn't show that they're right.", "quantities": [{"quantity": "the added specific resistance at 300 K, in fΩ m²", "methods_and_checks": ["Plane-wave DFT, of one flat boundary in a small repeat, which r²SCAN relaxed from learned potentials' proposals. Clean, it has about 0.17 fΩ m² in r²SCAN. A resistance is from the Landauer transmission, and leaves out the perfect crystals' ballistic one. We found no usable measurement of what a known amount of an impurity adds to a boundary's resistance. On elemental metals' clean boundaries this method missed its lab check, as in earlier studies, since real polycrystals resisted up to several times as much. These energies haven't been compared with measurements."], "members": [{"member": "2.46 per nm²", "note": "The host has changed its form, which the added resistance includes. With the guests taken out again, r²SCAN relaxes it to 0.08 eV a repeat above the clean form, where it has 0.168 fΩ m² against the clean form's 0.167. ", "r²SCAN": 0.182, "PBEsol": 0.18, "LAK": 0.185}, {"member": "4.92 per nm²", "note": "Fewer than two of the independent searches ended on a form that r²SCAN puts within 0.03 J/m² of this one, so a lower one may well exist. ", "r²SCAN": 0.439, "PBEsol": 0.429, "LAK": 0.445}, {"member": "9.83 per nm²", "note": "The host has changed its form, which the added resistance includes. With the guests taken out again, r²SCAN relaxes it to 0.70 eV a repeat above the clean form, where it has 0.186 fΩ m² against the clean form's 0.167. Fewer than two of the independent searches ended on a form that r²SCAN puts within 0.03 J/m² of this one, so a lower one may well exist. ", "r²SCAN": 0.509, "PBEsol": 0.498, "LAK": 0.52}], "agreement": {"margin": 0.003, "all methods": {"on_each_member's_sign": {"agree": 3, "disagree": 0}, "on_each_pair's_order": {"agree": 3, "disagree": 0}}, "PBEsol against r²SCAN": {"on_each_member's_sign": {"agree": 3, "disagree": 0}, "on_each_pair's_order": {"agree": 3, "disagree": 0}, "mean_difference": -0.00767, "mean_absolute_difference_as_percent_of_the_mean_size": 2.0, "mean_absolute_difference_in_changes_between_members_as_percent_of_their_mean_size": 2.8}, "LAK against r²SCAN": {"on_each_member's_sign": {"agree": 3, "disagree": 0}, "on_each_pair's_order": {"agree": 3, "disagree": 0}, "mean_difference": 0.00667, "mean_absolute_difference_as_percent_of_the_mean_size": 1.8, "mean_absolute_difference_in_changes_between_members_as_percent_of_their_mean_size": 2.4}}}, {"quantity": "the segregation energy from the bulk, in eV for each guest, which favours the boundary if negative", "methods_and_checks": ["Plane-wave DFT, of one flat boundary in a small repeat, which r²SCAN relaxed from learned potentials' proposals. Clean, it has about 0.17 fΩ m² in r²SCAN. A resistance is from the Landauer transmission, and leaves out the perfect crystals' ballistic one. We found no usable measurement of what a known amount of an impurity adds to a boundary's resistance. On elemental metals' clean boundaries this method missed its lab check, as in earlier studies, since real polycrystals resisted up to several times as much. These energies haven't been compared with measurements."], "members": [{"member": "2.46 per nm²", "note": "The host has changed its form, which the added resistance includes. With the guests taken out again, r²SCAN relaxes it to 0.08 eV a repeat above the clean form, where it has 0.168 fΩ m² against the clean form's 0.167. ", "r²SCAN": -1.28, "PBEsol": -1.23, "RPBE": -1.09}, {"member": "4.92 per nm²", "note": "Fewer than two of the independent searches ended on a form that r²SCAN puts within 0.03 J/m² of this one, so a lower one may well exist. ", "r²SCAN": -1.28, "PBEsol": -1.22, "RPBE": -1.09}, {"member": "9.83 per nm²", "note": "The host has changed its form, which the added resistance includes. With the guests taken out again, r²SCAN relaxes it to 0.70 eV a repeat above the clean form, where it has 0.186 fΩ m² against the clean form's 0.167. Fewer than two of the independent searches ended on a form that r²SCAN puts within 0.03 J/m² of this one, so a lower one may well exist. ", "r²SCAN": -1.48, "PBEsol": -1.44, "RPBE": -1.34}], "agreement": {"margin": 0.1, "all methods": {"on_each_member's_sign": {"agree": 3, "disagree": 0}, "on_each_pair's_order": {"agree": 2, "disagree": 0, "too_close_to_tell": 1}}, "PBEsol against r²SCAN": {"on_each_member's_sign": {"agree": 3, "disagree": 0}, "on_each_pair's_order": {"agree": 2, "disagree": 0, "too_close_to_tell": 1}, "mean_difference": 0.05, "mean_absolute_difference_as_percent_of_the_mean_size": 3.7, "mean_absolute_difference_in_changes_between_members_as_percent_of_their_mean_size": 10.0}, "RPBE against r²SCAN": {"on_each_member's_sign": {"agree": 3, "disagree": 0}, "on_each_pair's_order": {"agree": 2, "disagree": 0, "too_close_to_tell": 1}, "mean_difference": 0.173, "mean_absolute_difference_as_percent_of_the_mean_size": 12.9, "mean_absolute_difference_in_changes_between_members_as_percent_of_their_mean_size": 25.0}}}]}